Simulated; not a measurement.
{"formula": "La4GaSnO", "space_group": "Cmcm", "property": "electric field gradients and quadrupole couplings", "method": {"name": "r²SCAN", "program": "dft", "known_error": "In our tests on 74 crystals, 83 quadrupole couplings of various elements lay typically 10% from the measured ones, and within 25% four times in five, though small ones can be far off."}, "notes": ["The gradients are for atoms at rest. Vzz is the tensor's principal value of largest size. A coupling is the size of eQVzz/h, for the isotope's tabulated quadrupole moment Q (Stone, IAEA, INDC(NDS)-0833, 2021). A site's number counts its element's sites in the structure's order.", "Spin–orbit coupling is left out, which can move the gradients at and beside Sn. In our tests it moved some heavy elements' by next to nothing, and Bi's in Bi₂Se₃ by over half."], "caution": "Some of these results are doubtful; see the notes after them.", "structure": {"cell": {"a": 6.825, "b": 17.417, "c": 6.839}, "sites": [["La", "4c", 0, 0.0565, 0.25], ["La", "4c", 0, 0.4209, 0.25], ["La", "8d", 0.25, 0.25, 0], ["Ga", "4c", 0, 0.8806, 0.25], ["Sn", "4c", 0, 0.6102, 0.25], ["O", "4c", 0, 0.2739, 0.25]], "relaxed_in": "r²SCAN", "starting_structure": "a calculated one from the Alexandria database"}, "values": {"sites": {"La1": {"Vzz_1e21_V_per_m2": 9.4, "asymmetry": 0.72, "isotope": "139La", "quadrupole_coupling_size_MHz": 46.8, "highest_NQR_line_MHz": 9.49}, "La2": {"Vzz_1e21_V_per_m2": -6.04, "asymmetry": 0.55, "isotope": "139La", "quadrupole_coupling_size_MHz": 30.1, "highest_NQR_line_MHz": 6.24}, "La3": {"Vzz_1e21_V_per_m2": -16.0, "asymmetry": 0.51, "isotope": "139La", "quadrupole_coupling_size_MHz": 79.6, "highest_NQR_line_MHz": 16.6}, "Ga": {"Vzz_1e21_V_per_m2": -3.06, "asymmetry": 0.76, "Vzz_axis": "along b (towards a neighbouring La)", "isotope": "69Ga", "quadrupole_coupling_size_MHz": 12.6, "highest_NQR_line_MHz": 6.9}, "Sn": {"Vzz_1e21_V_per_m2": -6.19, "asymmetry": 0.93}, "O": {"Vzz_1e21_V_per_m2": 2.94, "asymmetry": 0.02, "isotope": "17O", "quadrupole_coupling_size_MHz": 1.82, "highest_NQR_line_MHz": 0.545}}}, "ground_state": {"method": "r²SCAN", "program": "dft", "energy_above_hull_meV_per_atom": 52, "magnetic_order": "none"}, "notes_on_the_results": {"notes": ["By Löwdin's projections, Ga's p orbital along the axis of Vzz holds 0.84 electrons, and the two across it 0.86 each on average. These counts move charge from anions to cations, so they compare only between sites with like neighbours, and to about 0.03 electron. In our tests an imbalance of under 0.2 electron followed the gradient poorly.", "At La1, La2, La3, Sn and O, a coarser mesh of k-points may change the gradient by up to a quarter, or by 0.04 × 10²¹ V/m² where it is small.", "Where the asymmetry is near 1, Vzz's sign and axis say little."]}, "run_times": {"this_property": ["r²SCAN single point with electric field gradients, 2 runs (14 atoms): 10 s (200 k-points) and 14 s (480 k-points) on 16 vCPUs (AMD EPYC).", "r²SCAN single point (14 atoms, 200 k-points, spin-polarised): 39 s on 16 vCPUs (AMD EPYC).", "Together these used 17 vCPU-minutes."]}}